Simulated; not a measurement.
{"formula": "InMoO4", "space_group": "P2_1/c", "property": "dielectric response", "method": {"name": "r²SCAN+U (U = 2.7 eV on Mo) finite displacements for the vibrations and the Born charges, by forces and Berry phases, and HSE06 perturbation theory for the electronic permittivity, at 0 K, in its magnetic order", "program": "dft", "known_error": "In our tests of this method on magnetic insulators in which HSE06 gave a value, most of them with a U, the electronic permittivity was typically 5% from the measured one (12 crystals, whose mean errors reached 10%), and the static one typically 7% (15, many measured at room temperature, whose mean errors reached 21%), but no tested crystal had a moment on a 4d or 5d metal."}, "notes": ["Perturbation theory here doesn't take r²SCAN with spin, so the electronic permittivity is HSE06's, on the same structure.", "The indices and the reflectance, at normal incidence, hold well below the gap and above the vibrations, and the polarisability is by Clausius and Mossotti's relation. A single permittivity is a mean over directions, and the single index and the reflectance follow from the mean electronic permittivity. The principal indices are listed lowest first, and the birefringence is their spread.", "Tensors have x along a and y in the plane of a and b, and a Born tensor is that of the atom at its site's listed position, with a row for each direction of the field. An element's sites are numbered in the structure's order.", "The listed frequencies are harmonic, at Γ and transverse, with each degenerate set given once. Stability away from Γ wasn't calculated.", "The remaining notes are on the crystal's structure and ground state.", "The gap in r²SCAN+U may be too narrow, but a U on Mo or W can also open a gap in a crystal that is really a metal.", "r²SCAN+U can choose the wrong magnetic order, or give one to a crystal that really has none.", "A U can give moments to a compound with one d electron that really has none, as it does the metal SrVO₃, and VO₂, whose ions really pair."], "caution": "Some of these results are doubtful; see the notes after them.", "values": {"static_permittivity": 23.5, "electronic_permittivity": 5.67, "ionic_permittivity": 17.9, "refractive_index": 2.38, "principal_refractive_indices": [2.335, 2.388, 2.418], "birefringence": 0.083, "reflectance_below_the_gap": 0.167, "electronic_polarisability_Å3_per_formula_unit": 10.5, "static_permittivity_tensor": [[27.1, 0, 1.0], [0, 18.9, 0], [1.0, 0, 24.6]], "electronic_permittivity_tensor": [[5.64, 0, 0.2], [0, 5.7, 0], [0.2, 0, 5.65]], "born_charges_e": [{"site": "In", "mean": 3.88, "tensor": [[4.24, 0.58, -0.09], [-0.47, 3.96, 0.28], [0.23, -0.11, 3.45]]}, {"site": "Mo", "mean": 6.3, "tensor": [[6.74, -0.28, 0.22], [-0.94, 5.72, -0.26], [-0.11, -1.11, 6.44]]}, {"site": "O1", "mean": -2.8, "tensor": [[-4.34, -0.58, 0.01], [-1.0, -2.45, 0.33], [-0.12, 0.21, -1.61]]}, {"site": "O2", "mean": -2.38, "tensor": [[-1.92, 0.92, -0.15], [0.88, -3.02, 0.61], [-0.28, 0.85, -2.19]]}, {"site": "O3", "mean": -2.61, "tensor": [[-1.25, -0.16, 0.47], [-0.25, -1.76, -0.67], [0.47, -0.63, -4.82]]}, {"site": "O4", "mean": -2.39, "tensor": [[-3.47, -1.12, -0.45], [-1.24, -2.44, -0.68], [-0.19, -0.65, -1.26]]}], "infrared_active_frequencies_cm-1": [117, 140, 148, 167, 177, 188, 204, 222, 223, 241, 249, 257, 282, 298, 308, 309, 320, 348, 366, 426, 432, 444, 464, 494, 499, 530, 582, 620, 624, 671, 674, 774, 781], "permittivity_that_each_adds": [0.16, 1.55, 0.47, 1.57, 1.03, 0.65, 2.92, 0.55, 0.38, 0.1, 1.38, 0.01, 1.24, 0.0, 0.11, 0.47, 0.52, 0.0, 0.14, 0.11, 0.22, 0.3, 1.2, 0.42, 1.03, 0.45, 0.25, 0.01, 0.42, 0.0, 0.15, 0.0, 0.03], "other_optical_frequencies_cm-1": [65, 68, 112, 113, 131, 142, 161, 182, 188, 194, 199, 246, 251, 274, 283, 290, 309, 322, 348, 380, 387, 403, 421, 440, 462, 467, 491, 511, 522, 571, 614, 637, 649, 660, 733, 794], "highest_polar_longitudinal_frequency_cm-1": 815}, "structure": {"cell": {"a": 7.453, "b": 5.256, "c": 7.497, "beta": 101.06}, "sites": [["In", "4e", 0.1613, 0.2385, 0.3469], ["Mo", "4e", 0.3291, 0.748, 0.6679], ["O", "4e", 0.1026, 0.5738, 0.1884], ["O", "4e", 0.1954, 0.0547, 0.091], ["O", "4e", 0.3103, 0.6071, 0.9275], ["O", "4e", 0.4429, 0.1006, 0.7916]], "relaxed_in": "r²SCAN+U (U = 2.7 eV on Mo)", "starting_structure": "a calculated one from the Alexandria database"}, "ground_state": {"method": "r²SCAN+U", "program": "dft", "energy_above_hull_meV_per_atom": 26, "magnetic_order": "ferromagnetic"}, "notes_on_the_results": {"notes": ["Of the 17.9 that the ions add to the mean permittivity, 2.92 comes from the vibration at 204 cm⁻¹ (kinetic energy 78% O and 15% In), 1.57 from that at 167 cm⁻¹ (54% In, 23% Mo and 22% O) and 1.55 from that at 140 cm⁻¹ (48% In, 31% O and 22% Mo). The lowest vibration that adds 0.1 or more is at 117 cm⁻¹ (84% In and 10% Mo), and adds 0.16. The polar vibrations' mean frequency, weighted by what each adds and taken over inverse squares, is 217 cm⁻¹.", "The lowest optical vibration's kinetic energy is 63% In and 30% Mo, and the highest one's 98% O.", "Where the gap without exact exchange is narrow or closed, as it is here, HSE06's electronic permittivity can be far off.", "The structure's symmetry forbids piezoelectricity.", "For comparison, the crystal was relaxed again and calculated wholly in PBEsol, with a U of 4.38 eV on Mo. Its volume there is 0.5% smaller. Its gap on the k-mesh is then 1.33 eV. That gives a mean electronic permittivity of 6.67 and a static one of 25.9, with the lowest vibration at 60 cm⁻¹. That relaxation, and any run in PBEsol with phonons or Berry phases, count in this record's times, but not in its values.", "The remaining notes are on the crystal's structure and ground state.", "Another structure of this formula, one from Alexandria in space group Cmmm, lies 18 meV per atom below the crystal."]}, "run_times": {"this_property": ["r²SCAN+U finite-difference Γ-point phonons with their ground state (24 atoms, 90 k-points, spin-polarised): 23 min on 16 vCPUs (Intel Xeon).", "r²SCAN+U single point with Berry-phase polarisation, 37 runs (24 atoms, 175 k-points, spin-polarised): 36 s to 2.7 min each on 16 vCPUs, summing to 60 min.", "HSE06 single point (24 atoms, 32 k-points, spin-polarised): 5.0 min on 16 vCPUs (Intel Xeon).", "HSE06 DFPT permittivity and Born charges with their ground state (24 atoms, 32 k-points, further k-points of its own for the field's response, spin-polarised): 25 min on 32 vCPUs (Intel Xeon).", "PBEsol+U single point, 4 runs (24 atoms, spin-polarised): from 10 s (16 k-points, light settings) to 36 s (32 k-points) on 4 vCPUs (Intel Xeon), summing to 74 s.", "PBEsol+U single point (24 atoms, 128 k-points, spin-polarised): 24 s on 16 vCPUs (Intel Xeon).", "PBEsol+U search for the lowest filling of the orbitals, 2 runs (24 atoms, 12 k-points, spin-polarised, light settings): 12 s to 2.4 min each on 4 vCPUs (Intel Xeon).", "PBEsol+U relaxation (24 atoms, 32 k-points, spin-polarised, 8 steps): 14 s on 16 vCPUs (AMD EPYC).", "PBEsol+U single point with band energies, 3 runs (24 atoms, 128 k-points, spin-polarised): from 15 s (bands at 11 k-points) to 25 s (bands at 104 k-points) on 16 vCPUs (AMD EPYC), summing to 57 s.", "PBEsol+U DFPT Γ-point phonons, permittivity and Born charges with their ground state (24 atoms, 90 k-points, further k-points of its own for the field's response, spin-polarised): 13 min on 16 vCPUs (Intel Xeon).", "Together these used 41 vCPU-hours."]}}